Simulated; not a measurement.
{"material": "amorphous Si₆₂Ca₃₈ oxide", "nominal_atomic_percent": {"Ca": 14.5, "O": 61.83, "Si": 23.66}, "how_its_cells_were_made": "The learned potential PET-MAD-S 1.6 cooled 6 melts of about 101 atoms (starting temperature 3200 to 4200 K) at 71 to 92 K/ps, with its pressure corrected to DFT's, to 45% of their starting temperature, and then to 300 K in a few ps. VASP, in r²SCAN+rVV10 without spin, then relaxed each glass's atoms and volume at 0 K. Springs kept the hot anions from pairing. So fast a quench leaves more disorder than a real glass has, and the composition may really crystallise or unmix.", "cells": 6, "density": {"method": "The volume that VASP's r²SCAN+rVV10 gave after the learned potential's quench.", "known_error": "It was 4% from the measured density (root mean square) in 45 oxide glasses and dense films.", "g_per_cm3": 2.7}, "thermal_conductivity": {"method": "Calculated by the harmonic theory of Allen and Feldman, in r²SCAN+rVV10 without spin, by our plane-wave PAW DFT code. That relaxed each cell's atoms again at its volume, to 0.003 eV/Å, and found its force constants by perturbation theory, at 500 eV and Γ. They were interpolated to 4×4×4 wavevectors, with the long-ranged forces of the Born charges. A mode's diffusivity sums its couplings to the others by the heat flux, and we gave that sum's delta function a Gaussian's standard deviation of 1.3 meV, which is four spacings of the lower half of the modes. The modes have Bose–Einstein statistics, and the structure is frozen at every temperature. Anharmonicity, the long free paths of sound waves, any electrons' heat and a film's interfaces are left out.", "known_error": "It usually reads low, and it failed its check on films. For about 55 bulk oxide glasses at room temperature, it gave a median 0.8 of the measured value, and 0.65 to 1.1 for eight in ten. About a quarter of those were measured as diffusivities, which we multiplied by our own heat capacities. For 19 oxide and nitride films the median was 0.8 too, but that range was 0.5 to 1.6, and it predicted the changes between one laboratory's films no better than assuming none. In–Zn and In–Ga–Zn oxides read 0.45 to 0.75, and no oxide of Hf or Zr could be checked. Other temperatures are nearly unchecked, and the cold values can be much lower still, as Si₃N₄'s was at 100 K.", "numerical_tests": "In tests on three to fourteen oxide cells each, other k-points, a higher cutoff or HSE06 moved the value at 300 K by under 2%. Twice the atoms moved Al₂O₃'s by 2%, and SiO₂'s by −1 ± 8%. VASP's force constants, with our own sum, agreed within 3% in two cells.", "cautions": ["Some of these results are doubtful; see the notes after them."], "at_300_k_w_per_m_k": 0.807, "its_standard_error_over_the_cells": 0.01, "by_cell_at_300_k_w_per_m_k": {"1": 0.75, "2": 0.817, "3": 0.781, "4": 0.835, "5": 0.822, "6": 0.84}, "thermal_diffusivity_at_300_k_mm2_per_s": 0.408, "by_temperature_w_per_m_k": {"100 K": 0.439, "150 K": 0.591, "200 K": 0.69, "250 K": 0.758, "300 K": 0.807, "400 K": 0.875, "500 K": 0.916, "600 K": 0.943}, "notes_on_the_results": {"cautions": ["In cell 4, some interpolated modes away from Γ are imaginary, and are left out."]}}, "minimum_thermal_conductivity": {"method": "Cahill and Pohl's formula, for comparison, with the speeds of sound from Voigt's averages of VASP's r²SCAN+rVV10 elastic constants. For those a learned potential proposed how the ions follow a strain.", "known_error": "For about 75 oxides and nitrides, the value at 300 K was a median 1.0 times the measured one, and 0.7 to 1.6 for eight in ten. Such cells' Young's moduli average about a fifth under the measured ones, so the speeds are probably a tenth low.", "longitudinal_and_transverse_speeds_km_per_s": [5.67, 3.2], "at_300_k_w_per_m_k": 1.0, "at_high_temperature_w_per_m_k": 1.2}, "thermodynamics": {"method": "Our harmonic sums over the same r²SCAN+rVV10 modes of our DFT code, at constant volume.", "known_error": "They weren't checked against measurements. They leave out anharmonicity, expansion, the glass transition and the configurational entropy.", "heat_capacity_j_per_g_k": {"100 K": 0.288, "150 K": 0.441, "200 K": 0.561, "250 K": 0.656, "300 K": 0.733, "400 K": 0.845, "500 K": 0.919, "600 K": 0.968}, "vibrational_entropy_at_300_k_j_per_k_and_mole_of_atoms": 16.5, "zero_point_energy_mev_per_atom": 90.0}, "vibrations": {"method": "Our sums over the same harmonic r²SCAN+rVV10 modes and Allen–Feldman diffusivities of our DFT code, with the cells pooled. A participation ratio is 1 where all atoms share a mode's energy equally.", "known_error": "They weren't checked against measurements. In four cells of various glasses, VASP's wavenumbers agreed within about 5 cm⁻¹ (root mean square). So small a cell describes the lowest band poorly, and overstates a localised mode's participation ratio.", "columns": ["per cent of the modes", "their mean diffusivity in mm²/s", "per cent of the conductivity at 300 K", "their mean participation ratio at Γ", "per cent of the infrared intensity at Γ, by the Born charges of every cell"], "by_wavenumber_per_cm": {"0 to 100": [6.5, 0.824, 19.9, 0.4, 0.6], "100 to 200": [15.6, 0.573, 31.9, 0.4, 3.2], "200 to 300": [15.3, 0.419, 21.4, 0.41, 6.6], "300 to 400": [13.3, 0.286, 11.3, 0.43, 6.7], "400 to 500": [12.0, 0.271, 8.4, 0.43, 11.2], "500 to 600": [6.4, 0.198, 2.9, 0.37, 3.8], "600 to 700": [4.1, 0.114, 0.8, 0.25, 2.5], "700 to 800": [4.8, 0.148, 1.0, 0.22, 5.3], "800 to 900": [2.8, 0.055, 0.2, 0.11, 6.6], "900 to 1000": [7.1, 0.128, 0.7, 0.15, 24.1], "1000 to 1100": [8.7, 0.206, 1.1, 0.21, 20.7], "1100 to 1200": [3.2, 0.252, 0.4, 0.12, 8.3], "1200 to 1300": [0.1, 0.16, 0.0, 0.02, 0.3]}}, "dielectric_response": {"method": "Perturbation theory in r²SCAN+rVV10 by our DFT code, on a shifted 2×2×2 mesh, with the ions' part from the harmonic modes at Γ. One soft mode can dominate that part in a cell, so these are medians over every cell.", "known_error": "These weren't themselves checked against measurements. In 356 oxide cells both constants were a median 2% above those of a method in VASP, whose static constant erred by about 25% against measured oxides. That one was 1.6 to 1.8 times too high for five of nine films with much La or Zr, and only 0.4 to 0.6 of the four highest measured constants, those of Nb₂O₅, SrTa₂O₆, LaLuO₃ and a bismuth borate.", "electronic_dielectric_constant": 2.56, "static_dielectric_constant": 7.49, "mean_born_charges_e": {"Ca": 2.35, "O": -1.73, "Si": 3.08}}, "run_times": ["r²SCAN+rVV10 relaxation, perturbation theory with a field and Allen–Feldman sums in our DFT code, 6 runs (100 to 102 atoms): 425 to 501 s each on 16 vCPUs (AMD EPYC, Intel Xeon)."]}